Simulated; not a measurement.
{"formula": "La6Rh3Au", "space_group": "P2_1/m", "property": "plasma frequency and Fermi velocity", "method": {"name": "r²SCAN", "program": "The DFT code and BoltzTraP2 26.3.1", "known_error": "In our tests on 28 metals, its plasma frequencies missed the measured ones by 13% in the median and were mostly too high, most of all in the magnets Fe and FeSn, at 1.7 and 2.6 times the measured."}, "notes": ["BoltzTraP2 interpolated the bands from 5312 irreducible k-points. The sums over the Fermi surface are at 300 K, without spin–orbit coupling. The plasma frequency is Drude's, unscreened. All electrons are taken to have one mean free path λ, which isn't calculated. Correlations that make electrons heavier are left out."], "structure": {"cell": {"a": 12.057, "b": 4.201, "c": 12.535, "beta": 110.71}, "sites": [["La", "2e", 0.0473, 0.25, 0.3818], ["La", "2e", 0.2423, 0.25, 0.7813], ["La", "2e", 0.4037, 0.25, 0.5659], ["La", "2e", 0.4417, 0.25, 0.1049], ["La", "2e", 0.741, 0.25, 0.7354], ["La", "2e", 0.9055, 0.25, 0.0546], ["Rh", "2e", 0.0002, 0.25, 0.7898], ["Rh", "2e", 0.4203, 0.25, 0.3396], ["Rh", "2e", 0.6676, 0.25, 0.0512], ["Au", "2e", 0.8027, 0.25, 0.4318]], "relaxed_in": "r²SCAN", "starting_structure": "a calculated one from the Alexandria database"}, "values": {"plasma_frequency_eV": 1.61, "rms_fermi_velocity_1e5_m_per_s": 2.39, "resistivity_times_mean_free_path_1e-16_ohm_m2": 50.2, "lowest_plasma_frequency_eV": 1.49, "highest_plasma_frequency_eV": 1.79, "resistivity_times_mean_free_path_along_best_axis_1e-16_ohm_m2": 44.4, "resistivity_times_mean_free_path_along_worst_axis_1e-16_ohm_m2": 56.5}, "ground_state": {"method": "r²SCAN", "program": "dft", "energy_above_hull_meV_per_atom": 10, "magnetic_order": "none"}, "notes_on_the_results": {"notes": ["The plasma frequency is 1.79 eV along b, 1.53 at 2° from a and 1.49 at 2° from the normal to the ab plane, with a root mean square of 1.61. On their own k-mesh, these sums have 0.52 states per eV and atom at the Fermi level.", "The resistivity times λ is 44.4 × 10⁻¹⁶ Ω m² along b, 51.2 at 7° from a and 56.5 at 7° from the normal to the ab plane, with a harmonic mean of 50.2."]}, "run_times": {"this_property": ["r²SCAN single point with band energies, 19 runs (20 atoms, 84 k-points): from 34 s (bands at 44 k-points) to 4.9 min (bands at 652 k-points) on 16 vCPUs, summing to 38 min.", "BoltzTraP2, band interpolation and Boltzmann transport, 5 runs (20 atoms): from 3 s (10 bands, 44 irreducible k-points) to 17 s (11 bands, 1,955 irreducible k-points) on 4 vCPUs (Intel Xeon), summing to 30 s.", "BoltzTraP2, band interpolation and Boltzmann transport (20 atoms, 11 bands, 5,312 irreducible k-points): 69 s on 32 vCPUs (AMD EPYC).", "Together these used 11 vCPU-hours."]}}